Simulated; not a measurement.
{"formula": "LiMgRhO4", "space_group": "Imma", "property": "relaxed structure and formation energy", "method": {"name": "r²SCAN", "program": "dft", "known_error": "On oxides and halides in our tests, it missed measured formation enthalpies by 0.07 eV per atom and volumes by 1% on average. Its competing phases and elements may have used any of our builds. Put on one zero, their energies agreed within 0.13 meV per atom in nine of ten, but about one magnetic run in fifty ended in another state."}, "notes": ["A learned potential took the relaxation's first steps, and DFT finished it. No distortion of lower symmetry was looked for, except any that an order of spins or orbitals brings, so the crystal may be unstable against one.", "The hull is built from a list of measured and predicted phases of these elements, in the same method. Most of those were relaxed by a learned potential and then loosely by DFT, which in a few left the potential's cell as it was.", "In our tests the cohesive energies of 22 transition metals missed by 0.4 eV per atom on average, and a compound carries its elements' errors in proportion.", "A label such as O1 counts that element's sites, in the structure's order.", "The formation energy is relative to bcc Li, hcp Mg, fcc Rh and O₂ molecules.", "Our list of phases has no other structure of this formula, so none was compared.", "Its gap is called direct or indirect in the zone of the magnetic cell, which is twice as large as the crystal's primitive cell and folds its bands.", "The calculation leaves out spin–orbit coupling, which is strong on Rh, and can change or remove the moments, and with them the order and any gap.", "r²SCAN can choose the wrong magnetic order, or give one to a crystal that really has none."], "caution": "Some of these results are doubtful; see the notes after them.", "values": {"formation_energy_eV_per_atom": -1.692, "energy_above_hull_meV_per_atom": 47, "cohesive_energy_eV_per_atom": 4.56, "band_gap_eV": 0.57, "gap_is_direct": false, "least_direct_gap_eV": 0.65, "density_g_per_cm3": 4.37, "volume_Å3_per_atom": 10.76, "magnetic_order": "antiferromagnetic", "kind_of_order_is_decided_in_this_method": true, "net_moment_μB_per_formula_unit": 0.0, "dimensions_of_bonding": 3, "is_polar": false, "nearest_neighbours_Å": {"Rh–O": 1.89, "Li–O": 1.98, "Mg–O": 2.06}, "neighbours": {"Li": "4 O (2 at 1.98 and 2 at 2.04 Å) [LiO₄ tetrahedron]", "Mg": "6 O (4 at 2.06 and 2 at 2.07 Å) [MgO₆ octahedron, angles 81 to 99°]", "Rh": "6 O (2 at 1.89 and 4 at 2.00 Å) [RhO₆ octahedron, angles 82 to 98°]", "O1": "1 Rh at 1.89 Å, 1 Li at 1.98 Å and 2 Mg at 2.06 Å", "O2": "2 Rh at 2.00 Å, 1 Li at 2.04 Å and 1 Mg at 2.07 Å"}, "shortest_distances_of_other_pairs_Å": {"Mg–Rh": 2.97, "Mg–Mg": 3.0, "Rh–Rh": 3.02, "Li–Rh": 3.38, "Li–Mg": 3.5, "Li–Li": 3.55}, "lowest_mixture_of_other_formulas": [{"formula": "Li3RhO4", "space_group": "C2/m", "share_of_atoms": 0.381, "formation_energy_eV_per_atom": -1.613, "structure_is_from": "OQMD"}, {"formula": "MgO", "space_group": "Fm-3m", "share_of_atoms": 0.286, "formation_energy_eV_per_atom": -2.973, "structure_is_from": "the Materials Project"}, {"formula": "RhO2", "space_group": "P4_2/mnm", "share_of_atoms": 0.286, "formation_energy_eV_per_atom": -0.956, "structure_is_from": "the Materials Project"}, {"formula": "O2", "space_group": "C2/m", "share_of_atoms": 0.048, "formation_energy_eV_per_atom": -0.028, "structure_is_from": "the Materials Project"}], "energy_above_that_mixture_meV_per_atom": 47}, "structure": {"cell": {"a": 6.009, "b": 6.039, "c": 8.3}, "sites": [["Li", "4e", 0, 0.25, 0.6361], ["Mg", "4c", 0.25, 0.25, 0.25], ["Rh", "4a", 0, 0, 0], ["O", "8h", 0, 0.0183, 0.2275], ["O", "8i", 0.2195, 0.25, 0.0014]], "relaxed_in": "r²SCAN", "before_relaxation": {"source": "a calculated one from the Alexandria database", "space_group": "Imma", "cell": {"a": 6.085, "b": 6.131, "c": 8.448}, "sites": [["Li", "4e", 0, 0.25, 0.6372], ["Mg", "4c", 0.25, 0.25, 0.25], ["Rh", "4a", 0, 0, 0], ["O", "8h", 0, 0.0197, 0.2283], ["O", "8i", 0.2195, 0.25, 0.0017]]}}, "notes_on_the_results": {"notes": ["Through its 4 O, Li shares corners with 6 Mg and 6 Rh. Through its 6 O, Mg shares edges with 2 Mg and 4 Rh, and corners with 6 Li. Through its 6 O, Rh shares edges with 4 Mg and 2 Rh, and corners with 6 Li.", "Without a U, the gap in r²SCAN of a compound with moments on an open d shell can be several times too narrow."]}, "run_times": {"relaxation_and_ground_state": ["The learned potential PET-MAD, first guess at the structure, which DFT may not use (14 atoms): 10 s on 4 vCPUs (AMD EPYC).", "r²SCAN single point, 9 runs: from 10 s (14 atoms, 72 k-points, light settings) to 21 s (28 atoms, 36 k-points, spin-polarised, light settings) on 4 vCPUs (Intel Xeon), summing to 2.4 min.", "r²SCAN single point, 7 runs (spin-polarised): from 8 s (14 atoms, 288 k-points) to 18 s (28 atoms, 48 k-points, light settings) on 16 vCPUs (Intel Xeon), summing to 90 s.", "r²SCAN relaxation (14 atoms, 5×5×5 k-mesh, spin-polarised, 8 steps): 17 s on 16 vCPUs (Intel Xeon).", "r²SCAN single point with band energies, 3 runs (28 atoms, 144 k-points, spin-polarised): from 28 s (bands at 31 k-points) to 50 s (bands at 109 k-points) on 16 vCPUs (Intel Xeon), summing to 1.8 min.", "Together these used 67 vCPU-minutes."]}}